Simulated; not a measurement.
{"formula": "LiTlPu2S4", "space_group": "Cmcm", "property": "magnetic ground state among collinear orders", "method": {"name": "r²SCAN", "program": "dft", "known_error": "On compounds of Ce, Yb and the actinides in our tests, it told rightly whether a magnet has a net moment or is an antiferromagnet in 29 of 41, and gave moments to 30 of 43 that have no magnetic order."}, "notes": ["The moments are spins alone, and a site's is that within a sphere whose radius is about 0.4 of its atom's shortest bond.", "A label such as S1 counts that element's sites, in the structure's order.", "The values with spin–orbit coupling rest on a further run, with no atom moved and the spins started along c. All the others leave it out. A small change in an actinide's spin doesn't show that the coupling matters little.", "A partly filled 5f shell has several states in r²SCAN, and a calculation can end in one that is up to 0.1 eV per atom above the lowest, with another gap and another ranking of the magnetic orders.", "The moments on plutonium are the spins alone, without the orbital moment, which opposes the spin and is usually as large or larger. The real moments on plutonium, and their order, may be quite different, or they may vanish. With five 5f electrons plutonium's real moment is about 1 μB at most, and with six it is zero, so a larger spin here doesn't mean a larger real moment.", "r²SCAN puts the filled 5f levels of plutonium too high and the empty ones too low, so the real gap may be much wider than r²SCAN's.", "With spin–orbit coupling a gap in r²SCAN is usually too narrow, so it needn't be nearer the real one than the gap without."], "caution": "Some of these results are doubtful; see the notes after them.", "values": {"magnetic_order": "antiferromagnetic", "kind_of_order_is_decided_in_this_method": true, "net_moment_μB_per_formula_unit": 0.0, "site_moments_μB": {"Pu": [4.71, -4.71], "S1": [0.07, -0.07], "S2": [0.04, -0.04]}, "with_spin_orbit": {"sizes_of_spin_moments_μB": {"Pu": 4.54}}, "without_it_on_the_same_k_points": {"sizes_of_spin_moments_μB": {"Pu": 4.71}}, "list_of_orders": [{"order": "the ground state's order (spins opposed in none of the Pu–Pu pairs at 4.00 Å, none at 4.11 Å, all at 4.19 Å, none at 5.40 Å and none at 5.73 Å)", "energy_meV_per_magnetic_atom": -1.9}, {"order": "parallel spins", "energy_meV_per_magnetic_atom": 0}, {"order": "spins opposed in all of the Pu–Pu pairs at 4.00 Å, none at 4.11 Å, all at 4.19 Å, none at 5.40 Å and all at 5.73 Å", "energy_meV_per_magnetic_atom": 0.7}, {"order": "spins opposed in all of the Pu–Pu pairs at 4.00 Å, none at 4.11 Å, none at 4.19 Å, none at 5.40 Å and all at 5.73 Å", "energy_meV_per_magnetic_atom": 3.4}, {"order": "spins opposed in all of the Pu–Pu pairs at 4.00 Å, none at 4.11 Å, none at 4.19 Å, all at 5.40 Å and all at 5.73 Å", "energy_meV_per_magnetic_atom": 6.6}]}, "structure": {"cell": {"a": 4.106, "b": 13.793, "c": 14.112}, "sites": [["Li", "4c", 0, 0.1676, 0.25], ["Tl", "4c", 0, 0.8979, 0.25], ["Pu", "8f", 0, 0.3682, 0.5587], ["S", "4a", 0, 0, 0], ["S", "4c", 0, 0.5738, 0.25], ["S", "8f", 0, 0.2577, 0.1073]], "relaxed_in": "r²SCAN", "starting_structure": "a calculated one from the Alexandria database"}, "ground_state": {"method": "r²SCAN", "program": "dft", "energy_above_hull_meV_per_atom": 16}, "notes_on_the_results": {"notes": ["By their coarse meshes of k-points, the list's energies can be several meV off.", "Spins are parallel out to 4.11 Å, and opposed in all of the Pu–Pu pairs at 4.19 Å and in none at 5.40 Å. The spins form (010) layers 3.3 to 3.6 Å apart, two up and two down. The pairs that S bridges at over 140° are Pu–S–Pu at 5.40 Å (147°) and 5.73 Å (180°), all parallel.", "This is the lowest state found from 13 collinear starts. The list's distances and energies, per Pu, are from rougher runs with fewer k-points, on the structure relaxed from parallel spins. With the full k-points, and relaxed only where that promised a gain, this state lies 2.0 meV per Pu below parallel spins. Relaxing this order promised next to no gain, so its structure is the one to which the parallel start relaxed. The list leaves out further states, from +6.4 up.", "The ground state's band edges weren't searched for again with spin–orbit coupling, so its gap with that may be too wide."]}}